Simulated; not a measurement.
{"material": "amorphous SiO₂/largely crystalline HfO₂ with an oxide layer of 50% Al and 50% Ra", "family": "dipole layers between amorphous silica and largely crystalline hafnia", "design": {"dopant": "Ra", "codopant": "Al", "share": 50}, "added_cations_1e14_per_cm2": {"Al": 3.63, "Ra": 3.63}, "method": "Learned potentials made this structure. NEP89 quenched the two films, and PET-MAD relaxed them, and then, with every mass set to 25 u, melted the middle of the stack at 5000 K, held it at 3200 K for 4.5 ps, cooled it to 1400 K in 9 ps and then to 100 K, and relaxed it. r²SCAN at 500 eV (PAW, Γ point, dipole correction) then relaxed it for up to 12 steps, towards 0.12 eV/Å. Atoms tagged 0 stayed where the potentials put them, and those tagged 2 moved as one body. The undoped stacks' and crystalline oxides' values were calculated beforehand in the DFT code, with the same PAW files. A threshold shift is the vacuum step of a blank, which is the same stack with a layer of HfO₂, less this stack's.", "check_against_measurements": "This method missed its check: for six elements, differences between mean shifts were 0.32 V off, where 0.25 was allowed and predicting no change gives 0.44. That supports a large change's direction, and not its size. The other quantities are unchecked. Measured with Al alone, in other stacks: +40 mV for each 10¹⁴/cm² (Suarez-Segovia et al., IEEE Electron Device Letters), and +0.12 V for 0.56 nm of its oxide (Zheng et al., IEEE Transactions on Electron Devices, 2022). No measured shift was compared for Ra.", "limits": "There is no silicon channel, gate metal or fixed charge, and the layer was put at the interface by hand. The potentials have no explicit long-range electrostatics. PET-MAD's energies favour large dipoles more than r²SCAN's do, so it probably exaggerates differences between layers. The slab's free faces can set its gap. The melt's height is fixed by an assumed volume for each oxide, which the added thickness mostly repeats.", "note": "This is one small glass. Its step scatters from glass to glass by 0.6 to 1.2 V, depending on the layer, so only the mean of many is a prediction. A state's shares are as the DFT code divides it among the atoms, and another division would give other shares.", "zero_of_the_shifts": "The blank only adds HfO₂ to HfO₂, which should shift nothing, yet its vacuum step lies 0.26 ± 0.05 V from that of the stack with no layer, for an unknown cause. So the zero of these shifts is unsure by about that much, and those from the blank were mostly more negative than the measured ones.", "threshold_shift_of_all_cells_V": {"mean": -0.494, "standard_error": 0.077, "cells": 127, "mean_from_the_stack_with_no_layer": -0.227}, "r2SCAN": {"vacuum_step_hafnia_less_silica_eV": -1.581, "slab_gap_eV": 3.498, "highest_filled_state_shares": {"O": 0.93, "Si": 0.05, "Hf": 0.0, "Al": 0.0, "Ra": 0.02}, "lowest_empty_state_shares": {"O": 0.4, "Si": 0.0, "Hf": 0.6, "Al": 0.01, "Ra": 0.0}, "threshold_shift_V": 0.215, "largest_force_left_eV_per_angstrom": 0.08, "dopants": {"Al": {"effective_coordination_number": 3.92, "oxygen_bond_angstrom": 1.768, "share_of_its_oxygens_on_Si": 0.27, "share_of_its_oxygens_on_Hf": 0.8}, "Ra": {"effective_coordination_number": 6.77, "oxygen_bond_angstrom": 2.901, "share_of_its_oxygens_on_Si": 0.54, "share_of_its_oxygens_on_Hf": 0.61}}, "Si_O_Si_bridges": 43, "oxygens_on_one_Si": 10, "O_O_bonds": 0}, "structure_from_the_learned_potentials": {"cell_angstrom": [10.5, 10.5, 29.0], "elements": "O O O O O Si Si O Si Si Si Si O O O O O O Si O O O Si O Si Si O Si Si O O O O O O Si O O O O Si O O O O Si Si Si O O O Si Si Si O O O O O O O Si O O O Si O O Si Si O O Hf O O O Hf Hf O O O O Hf O O Hf O O Hf O Hf O O O Hf O O O O O Hf Hf O O O O O O O Hf O O O O O O O Hf Hf Hf Hf O O O O O Hf O O Hf Hf O O Hf Hf O O Hf Hf O Hf Hf O O O O O O Al O O O O Al O Ra Al Ra Ra Ra Al O", "tags": "000111011101001011000011101100111010001100010100101011000010011110001111122112112121112111222211122221122222211211121122211122222212112112111221111111111111111111", "positions_angstrom": [[0.65, 7.372, 8.509], [7.923, 1.244, 8.738], [8.606, 9.774, 5.724], [10.04, 4.494, 12.199], [3.383, 0.363, 10.612], [7.96, 6.593, 9.818], [7.054, 9.508, 6.167], [6.717, 6.482, 10.772], [8.183, 2.836, 9.103], [4.4, 2.419, 13.236], [3.577, 5.791, 7.099], [4.773, 10.12, 11.001], [9.646, 9.429, 8.032], [1.666, 3.479, 5.172], [8.879, 7.918, 9.986], [0.365, 2.667, 7.271], [0.171, 5.268, 14.731], [3.554, 4.806, 10.946], [6.63, 6.561, 6.902], [2.725, 1.775, 6.794], [2.504, 6.864, 6.5], [7.392, 6.573, 8.347], [1.432, 1.6, 13.005], [1.263, 1.602, 11.38], [6.619, 3.269, 11.739], [6.426, 0.661, 8.475], [5.848, 0.355, 9.953], [10.062, 4.364, 10.581], [10.016, 9.482, 6.464], [9.395, 3.806, 5.4], [9.563, 2.911, 9.983], [8.99, 5.365, 9.98], [4.728, 8.536, 10.735], [0.58, 0.2, 6.281], [7.591, 2.216, 12.561], [1.262, 1.297, 7.284], [8.175, 3.65, 7.713], [7.003, 2.709, 5.473], [7.024, 3.309, 10.169], [2.728, 2.786, 9.529], [0.353, 3.848, 6.124], [1.536, 0.612, 8.712], [5.041, 6.431, 7.191], [7.704, 2.925, 15.294], [3.737, 4.37, 6.354], [3.486, 5.141, 12.512], [5.783, 1.675, 5.783], [3.136, 2.977, 5.789], [6.702, 4.574, 12.676], [4.432, 2.27, 5.056], [0.491, 0.526, 13.757], [7.929, 3.869, 6.126], [2.576, 4.4, 9.718], [2.217, 1.3, 10.044], [6.676, 9.743, 7.74], [6.801, 7.912, 5.998], [5.627, 1.62, 7.417], [6.175, 0.134, 5.341], [3.854, 3.929, 13.551], [0.434, 5.36, 6.741], [0.163, 8.031, 6.047], [10.279, 8.536, 9.266], [0.35, 9.385, 10.452], [5.117, 2.593, 11.787], [1.949, 5.487, 12.908], [0.928, 6.899, 6.953], [2.892, 5.455, 8.531], [7.207, 5.324, 6.016], [7.23, 1.908, 14.159], [0.66, 4.591, 13.368], [1.045, 4.682, 10.108], [3.06, 1.463, 13.376], [6.611, 5.978, 14.121], [1.504, 0.184, 21.932], [10.248, 8.289, 23.942], [6.739, 6.266, 20.328], [6.934, 6.504, 17.068], [3.251, 1.6, 22.415], [1.672, 1.765, 18.252], [10.085, 1.289, 20.259], [6.752, 0.23, 23.886], [5.651, 10.282, 15.897], [10.249, 6.849, 22.418], [0.102, 10.238, 16.566], [10.343, 6.733, 20.282], [8.67, 5.694, 19.698], [5.0, 7.963, 22.128], [3.058, 4.084, 20.259], [1.397, 0.52, 19.775], [6.778, 1.239, 20.342], [5.0, 9.436, 23.517], [8.511, 5.435, 21.932], [3.25, 0.231, 23.888], [8.497, 7.961, 22.13], [1.497, 5.364, 19.82], [3.156, 6.654, 20.204], [5.204, 6.558, 18.061], [6.746, 8.289, 23.944], [5.0, 2.715, 22.125], [6.752, 5.48, 23.887], [5.001, 4.186, 23.515], [5.42, 9.122, 14.318], [0.977, 9.352, 18.975], [10.253, 5.48, 23.892], [3.251, 5.481, 23.89], [3.251, 8.291, 23.942], [8.512, 0.183, 21.932], [1.503, 5.433, 21.933], [10.253, 0.229, 23.89], [6.875, 10.307, 17.46], [10.184, 4.376, 19.349], [8.501, 2.712, 22.13], [8.472, 9.928, 18.889], [3.477, 1.223, 20.11], [4.297, 2.521, 16.873], [1.5, 7.962, 22.131], [5.864, 4.958, 15.766], [9.884, 8.711, 17.849], [3.249, 6.851, 22.417], [6.748, 6.85, 22.418], [1.501, 9.436, 23.517], [7.613, 4.715, 17.898], [0.227, 7.313, 16.655], [2.169, 4.672, 17.952], [5.005, 0.188, 21.932], [10.252, 3.039, 23.939], [8.501, 9.435, 23.517], [6.749, 3.04, 23.941], [1.503, 2.712, 22.128], [1.503, 4.185, 23.517], [6.178, 3.308, 16.984], [3.253, 3.04, 23.941], [5.216, 3.83, 18.805], [4.871, 5.57, 19.8], [6.75, 1.602, 22.416], [8.454, 7.167, 18.294], [7.908, 0.419, 14.265], [8.504, 4.185, 23.516], [9.57, 9.928, 14.935], [7.283, 1.708, 17.567], [3.256, 3.047, 18.554], [10.252, 1.599, 22.415], [5.002, 5.436, 21.931], [3.596, 8.746, 14.703], [8.279, 9.115, 16.426], [8.222, 6.175, 15.302], [5.562, 1.983, 14.278], [5.391, 9.991, 18.747], [9.89, 6.797, 15.19], [4.536, 6.333, 12.801], [1.057, 3.043, 13.685], [5.273, 10.282, 12.54], [6.557, 7.801, 13.068], [8.436, 0.561, 20.17], [9.832, 8.199, 14.129], [9.925, 3.184, 16.978], [5.546, 7.337, 11.656], [8.705, 10.258, 11.433], [3.196, 6.424, 16.121], [2.868, 0.261, 16.104], [5.147, 0.474, 20.125], [5.906, 7.452, 15.506]]}, "structure_after_r2SCAN": {"cell_angstrom": [10.5, 10.5, 29.0], "elements": "O O O O O Si Si O Si Si Si Si O O O O O O Si O O O Si O Si Si O Si Si O O O O O O Si O O O O Si O O O O Si Si Si O O O Si Si Si O O O O O O O Si O O O Si O O Si Si O O Hf O O O Hf Hf O O O O Hf O O Hf O O Hf O Hf O O O Hf O O O O O Hf Hf O O O O O O O Hf O O O O O O O Hf Hf Hf Hf O O O O O Hf O O Hf Hf O O Hf Hf O O Hf Hf O Hf Hf O O O O O O Al O O O O Al O Ra Al Ra Ra Ra Al O", "tags": "000111011101001011000011101100111010001100010100101011000010011110001111122112112121112111222211122221122222211211121122211122222212112112111221111111111111111111", "positions_angstrom": [[0.65, 7.372, 8.509], [7.923, 1.244, 8.738], [8.606, 9.774, 5.724], [10.019, 4.569, 12.2], [3.365, 0.414, 10.604], [7.948, 6.643, 9.821], [7.054, 9.508, 6.167], [6.674, 6.544, 10.735], [8.15, 2.844, 9.102], [4.372, 2.479, 13.213], [3.577, 5.791, 7.099], [4.752, 10.171, 10.972], [9.646, 9.429, 8.032], [1.666, 3.479, 5.172], [8.87, 7.962, 9.988], [0.365, 2.667, 7.271], [0.146, 5.369, 14.721], [3.509, 4.82, 10.943], [6.63, 6.561, 6.902], [2.725, 1.775, 6.794], [2.504, 6.864, 6.5], [7.392, 6.573, 8.347], [1.422, 1.674, 13.002], [1.254, 1.674, 11.372], [6.553, 3.326, 11.678], [6.426, 0.661, 8.475], [5.838, 0.382, 9.938], [10.026, 4.395, 10.586], [10.016, 9.482, 6.464], [9.395, 3.806, 5.4], [9.507, 2.938, 10.012], [8.96, 5.404, 9.995], [4.67, 8.592, 10.7], [0.58, 0.2, 6.281], [7.559, 2.312, 12.499], [1.262, 1.297, 7.284], [8.175, 3.65, 7.713], [7.003, 2.709, 5.473], [6.952, 3.342, 10.102], [2.706, 2.806, 9.492], [0.353, 3.848, 6.124], [1.536, 0.612, 8.712], [5.041, 6.431, 7.191], [7.68, 3.078, 15.21], [3.737, 4.37, 6.354], [3.454, 5.195, 12.494], [5.783, 1.675, 5.783], [3.136, 2.977, 5.789], [6.626, 4.65, 12.586], [4.432, 2.27, 5.056], [0.464, 0.607, 13.726], [7.929, 3.869, 6.126], [2.545, 4.408, 9.71], [2.194, 1.332, 10.039], [6.676, 9.743, 7.74], [6.801, 7.912, 5.998], [5.627, 1.62, 7.417], [6.175, 0.134, 5.341], [3.835, 3.996, 13.535], [0.434, 5.36, 6.741], [0.163, 8.031, 6.047], [10.281, 8.538, 9.27], [0.402, 9.388, 10.426], [5.058, 2.642, 11.747], [1.931, 5.568, 12.916], [0.928, 6.899, 6.953], [2.892, 5.455, 8.531], [7.207, 5.324, 6.016], [7.218, 2.024, 14.105], [0.637, 4.673, 13.366], [1.009, 4.681, 10.086], [3.038, 1.529, 13.376], [6.576, 6.056, 14.029], [1.37, 0.426, 21.795], [10.114, 8.532, 23.805], [6.608, 6.495, 20.211], [6.835, 6.652, 16.954], [3.117, 1.843, 22.279], [1.578, 1.982, 18.104], [9.948, 1.526, 20.118], [6.619, 0.473, 23.75], [5.599, 10.374, 15.819], [10.115, 7.092, 22.282], [0.029, 10.346, 16.537], [10.203, 6.992, 20.133], [8.547, 5.878, 19.576], [4.866, 8.206, 21.992], [2.904, 4.303, 20.141], [1.269, 0.768, 19.642], [6.646, 1.468, 20.212], [4.867, 9.679, 23.38], [8.378, 5.678, 21.796], [3.117, 0.474, 23.751], [8.364, 8.204, 21.994], [1.394, 5.603, 19.662], [3.043, 6.9, 20.095], [5.099, 6.765, 17.926], [6.613, 8.532, 23.808], [4.866, 2.957, 21.988], [6.618, 5.722, 23.751], [4.867, 4.429, 23.379], [5.384, 9.22, 14.238], [0.902, 9.571, 18.918], [10.12, 5.723, 23.755], [3.117, 5.724, 23.753], [3.118, 8.534, 23.806], [8.378, 0.426, 21.796], [1.369, 5.676, 21.796], [10.119, 0.472, 23.753], [6.786, 10.441, 17.387], [10.104, 4.607, 19.26], [8.367, 2.955, 21.993], [8.353, 10.064, 18.847], [3.348, 1.462, 20.007], [4.252, 2.648, 16.823], [1.366, 8.204, 21.995], [5.802, 5.07, 15.689], [9.795, 8.85, 17.824], [3.115, 7.094, 22.28], [6.614, 7.093, 22.282], [1.367, 9.679, 23.381], [7.524, 4.875, 17.842], [0.1, 7.413, 16.663], [2.093, 4.894, 17.809], [4.872, 0.43, 21.795], [10.119, 3.282, 23.803], [8.367, 9.678, 23.381], [6.615, 3.283, 23.804], [1.37, 2.955, 21.991], [1.369, 4.428, 23.38], [6.119, 3.455, 16.925], [3.119, 3.282, 23.805], [5.108, 4.052, 18.718], [4.754, 5.819, 19.655], [6.616, 1.845, 22.28], [8.298, 7.348, 18.212], [7.913, 0.551, 14.226], [8.37, 4.428, 23.38], [9.538, 10.02, 14.9], [7.21, 1.835, 17.479], [3.149, 3.277, 18.422], [10.118, 1.841, 22.279], [4.868, 5.679, 21.794], [3.555, 8.881, 14.556], [8.203, 9.231, 16.37], [8.167, 6.297, 15.227], [5.554, 2.067, 14.233], [5.243, 10.201, 18.636], [9.835, 6.898, 15.161], [4.492, 6.399, 12.767], [1.046, 3.128, 13.672], [5.277, 10.371, 12.485], [6.525, 7.876, 12.989], [8.308, 0.792, 20.032], [9.826, 8.292, 14.102], [9.897, 3.386, 16.891], [5.499, 7.4, 11.608], [8.782, 10.402, 11.41], [3.151, 6.551, 15.816], [2.848, 0.318, 16.146], [5.009, 0.706, 19.992], [5.814, 7.527, 15.378]]}, "run_times": ["melt and quench of 2 cells with the learned potential PET-MAD, 64 runs (162 atoms): 1,942 to 4,843 s each on 4 vCPUs (AMD EPYC, Intel Xeon).", "r²SCAN relaxation, 128 runs (162 atoms): 213 to 3,487 s each on 16 vCPUs (AMD EPYC, Intel Xeon).", "HSE06 single point, 4 runs (162 atoms): 489 to 642 s each on 16 vCPUs (AMD EPYC)."]}